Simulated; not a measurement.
{"material": "TaReSi", "space_group": "Ima2 (46)", "method": "Plane-wave PAW DFT in our DFT code, on a perfect, fully ordered crystal, which may really be disordered, or stable only at another pressure or temperature. The main method, r²SCAN, relaxed it at 0 K within its space group, and searched its primitive cell for a lower electronic or magnetic state. Its Fermi surface is in r²SCAN, PBEsol, LAK (the meta-GGA of Lebeda, Aschebrock and Kümmel), HSE06 and r²SCAN with spin–orbit coupling, all from that structure and any moments, with no further search. Spin–orbit coupling is left out unless it's named. The interpolated bands were cut into sheets at a row of energies, for a thermal mean at 295 K, and Chambers's formula was summed over the electrons' semiclassical orbits on them, without magnetic breakdown. Except in any section on phonons, the scattering isn't calculated. Every state is assumed to have either the same mean free path λ or the same relaxation time, whose size then cancels from the weak-field Hall coefficient. In r²SCAN with spin–orbit coupling the sheets are the program's coarser ones, since the run with the usual ones failed. The Hall tensors for assumed scattering in r²SCAN with spin–orbit coupling, at 295 K, and any bands' parts of them, come instead from further runs, in which our own code summed the weak-field limit of Chambers's formula over the sheets' triangles, with no orbits. Those sheets were cut at the usual accuracy.", "definitions": "The Hall tensor R is that of E = (R B) × J, and is negative for electrons. Its mean is a third of its trace. The Hall density is 1/|eR|, from that mean, and counts the carriers only for a single round pocket. ρλ is the resistivity times an equal path, and its mean is that of the mean conductivity. The Hall mobility is the size of the mean R over the mean resistivity, so in an anisotropic metal it mixes directions. It's left out where the anisotropy is extreme, or puts it above the mobility for every choice of axes. The ballistic conductance is per area of the named plane. x lies along a, y in the plane of a and b, and z at right angles to both.", "tests": "Our tests, as shares of a Hall tensor's largest component (or of 0.5e-10 m³/C, if that is more), for assumed scattering: in the main method, finer meshes and sheets moved about 4,000 metals' tensors at 0 K by a median 0.3%, about one in 100 by over 10%, and the worst by 56%. Our own sum over the triangles stands in for the orbits where the usual sheets failed, where ρλ differs over tenfold between directions, or where the tensors at 0 and 295 K lie very far apart. In PBEsol, VASP with BoltzTraP2 repeated 131 cells of up to 8 atoms within a median 2.5% for equal paths and 5% for equal times, though a tenth were over about 20% off, and the worst 73%. The finer settings moved the mean transverse magnetoresistance at 100 T nm by a median 0.3% of itself and up to 20%, where it's over 0.001%. HSE06's k-mesh is twice as coarse as the others', and neither it nor the phonons' meshes were tested.", "lab_check": "Our Hall coefficients missed their lab check, which was fixed beforehand for equal paths. In 15 nonmagnetic compounds at room temperature, two of them silicides and none an aluminide, the main method's differed from the measured ones by a median 59%, with one sign wrong, and 5 of 14 elements' signs were wrong too. For equal times the compounds' differed by 57%, with no sign wrong. With the phonons' own scattering they differed by 39%, with no sign wrong, in the 14 that gave a value. Most of the measurements are of films or were read off figures, and three doubtful ones were left out. Other studies of three of our worst misses, which we looked for only afterwards, differ from those used by up to tenfold and lie nearer to ours, so these figures may overstate our errors up to twofold.", "doubts": ["Some of these results are doubtful; see the notes after them."], "with_the_phonons'_scattering": "Its phonons weren't calculated, so its stability is unchecked too.", "Hall_coefficient_at_295_K_for_assumed_scattering_1e-10_m3_C": {"r²SCAN": {"equal_mean_free_paths": {"field along a": 9.88, "field along b": -12.1, "field along c": 2.98, "mean": 0.25}, "equal_relaxation_times": {"field along a": 11.8, "field along b": -14.9, "field along c": 3.55, "mean": 0.161}}, "PBEsol": {"equal_mean_free_paths": {"field along a": 12.0, "field along b": -7.55, "field along c": 3.52, "mean": 2.66}, "equal_relaxation_times": {"field along a": 10.4, "field along b": -13.1, "field along c": 2.1, "mean": -0.217}}, "LAK": {"equal_mean_free_paths": {"field along a": 6.54, "field along b": -12.7, "field along c": 2.62, "mean": -1.18}, "equal_relaxation_times": {"field along a": 9.24, "field along b": -14.2, "field along c": 4.2, "mean": -0.259}}, "HSE06": {"equal_mean_free_paths": {"field along a": 3.52, "field along b": -11.8, "field along c": 1.88, "mean": -2.13}, "equal_relaxation_times": {"field along a": 6.53, "field along b": -11.1, "field along c": 5.99, "mean": 0.484}}, "r²SCAN with spin–orbit coupling": {"equal_mean_free_paths": {"field along a": 12.9, "field along b": -6.01, "field along c": 2.42, "mean": 3.1}, "equal_relaxation_times": {"field along a": 11.0, "field along b": -15.1, "field along c": -6.37, "mean": -3.49}}}, "its_mean_for_equal_paths": {"sign": "The methods disagree on its sign.", "range_across_methods_1e-10_m3_C": 5.23, "as_percent_of_their_mean_size": 280.0, "equal_times_give_the_opposite_sign_in": ["PBEsol", "HSE06", "r²SCAN with spin–orbit coupling"]}, "by_band_in_r²SCAN_for_equal_paths": {"about": "The bands near the Fermi level, upwards in energy, but for those with next to no part. Two that a screw axis sticks together on a face of the zone count as one.", "bands": [{"percent_of_the_conductivity": 0.3, "part_of_the_mean_Hall_coefficient_1e-10_m3_C": 0.212}, {"percent_of_the_conductivity": 50.0, "part_of_the_mean_Hall_coefficient_1e-10_m3_C": 13.2}, {"percent_of_the_conductivity": 49.4, "part_of_the_mean_Hall_coefficient_1e-10_m3_C": -12.8}, {"percent_of_the_conductivity": 0.2, "part_of_the_mean_Hall_coefficient_1e-10_m3_C": -0.361}]}, "magnetoresistance": {"about": "The rise of the resistivity in a field, in % and to no finer than 0.001, for equal paths. It depends only on the field times the path. A mean is over fields and currents along x, y and z. These values have no lab check.", "transverse_mean": {"r²SCAN": {"100 T nm": 1.4, "1000 T nm": 50.0}, "PBEsol": {"100 T nm": 1.7, "1000 T nm": 58.0}, "LAK": {"100 T nm": 1.2, "1000 T nm": 46.0}, "HSE06": {"100 T nm": 0.91, "1000 T nm": 42.0}, "r²SCAN with spin–orbit coupling": {"100 T nm": 1.7, "1000 T nm": 57.0}}, "longitudinal_mean": {"r²SCAN": {"100 T nm": 0.34, "1000 T nm": 7.2}, "PBEsol": {"100 T nm": 0.46, "1000 T nm": 9.5}, "LAK": {"100 T nm": 0.26, "1000 T nm": 5.8}, "HSE06": {"100 T nm": 0.18, "1000 T nm": 4.0}, "r²SCAN with spin–orbit coupling": {"100 T nm": 0.47, "1000 T nm": 10.0}}, "in_r²SCAN_at_100_T_nm": {"field along x": {"current along x": 0.31, "current along y": 0.7, "current along z": 1.9}, "field along y": {"current along x": 1.2, "current along y": 0.2, "current along z": 1.6}, "field along z": {"current along x": 2.0, "current along y": 1.0, "current along z": 0.49}}}, "Fermi_surface": {"r²SCAN": {"rho_lambda_1e-16_ohm_m2": {"along a": 46.4, "along b": 41.0, "along c": 63.7, "mean": 48.7}, "mean_speed_1e5_m_s": 3.12, "ballistic_conductance_1e15_S_m2": {"(001)": 0.114, "(100)": 0.15, "(010)": 0.165, "(110)": 0.157, "(101)": 0.151, "(011)": 0.139, "(111)": 0.154}}, "PBEsol": {"rho_lambda_1e-16_ohm_m2": {"along a": 38.6, "along b": 40.4, "along c": 58.6, "mean": 44.3}, "mean_speed_1e5_m_s": 2.6, "ballistic_conductance_1e15_S_m2": {"(001)": 0.128, "(100)": 0.177, "(010)": 0.172, "(110)": 0.178, "(101)": 0.169, "(011)": 0.15, "(111)": 0.172}}, "LAK": {"rho_lambda_1e-16_ohm_m2": {"along a": 50.5, "along b": 42.1, "along c": 67.1, "mean": 51.3}, "mean_speed_1e5_m_s": 3.56, "ballistic_conductance_1e15_S_m2": {"(001)": 0.106, "(100)": 0.14, "(010)": 0.16, "(110)": 0.145, "(101)": 0.143, "(011)": 0.134, "(111)": 0.145}}, "HSE06": {"rho_lambda_1e-16_ohm_m2": {"along a": 55.0, "along b": 45.8, "along c": 75.3, "mean": 56.3}, "mean_speed_1e5_m_s": 4.48, "ballistic_conductance_1e15_S_m2": {"(001)": 0.0921, "(100)": 0.129, "(010)": 0.147, "(110)": 0.132, "(101)": 0.131, "(011)": 0.121, "(111)": 0.132}}, "r²SCAN with spin–orbit coupling": {"rho_lambda_1e-16_ohm_m2": {"along a": 40.1, "along b": 41.8, "along c": 55.9, "mean": 44.9}, "mean_speed_1e5_m_s": 2.62, "ballistic_conductance_1e15_S_m2": {"(001)": 0.131, "(100)": 0.171, "(010)": 0.167, "(110)": 0.173, "(101)": 0.167, "(011)": 0.152, "(111)": 0.17}}}, "at_0_K": {"Hall_coefficient_1e-10_m3_C": {"r²SCAN": {"equal_mean_free_paths": {"field along a": 7.47, "field along b": -21.2, "field along c": 3.15, "mean": -3.54}, "equal_relaxation_times": {"field along a": 13.9, "field along b": -16.6, "field along c": 7.97, "mean": 1.75}}, "PBEsol": {"equal_mean_free_paths": {"field along a": 16.5, "field along b": -11.9, "field along c": 3.13, "mean": 2.6}, "equal_relaxation_times": {"field along a": 16.5, "field along b": -14.5, "field along c": 0.843, "mean": 0.96}}, "LAK": {"equal_mean_free_paths": {"field along a": 4.68, "field along b": -14.0, "field along c": 2.73, "mean": -2.21}, "equal_relaxation_times": {"field along a": 9.32, "field along b": -14.4, "field along c": 6.4, "mean": 0.444}}, "HSE06": {"equal_mean_free_paths": {"field along a": 3.13, "field along b": -11.7, "field along c": 1.91, "mean": -2.23}, "equal_relaxation_times": {"field along a": 6.32, "field along b": -11.0, "field along c": 6.08, "mean": 0.484}}, "r²SCAN with spin–orbit coupling": {"equal_mean_free_paths": {"field along a": 17.4, "field along b": -0.578, "field along c": 8.87, "mean": 8.56}, "equal_relaxation_times": {"field along a": 11.5, "field along b": -14.6, "field along c": -4.35, "mean": -2.49}}}, "largest_change_of_a_component_with_finer_meshes_and_sheets_in_r²SCAN": {"equal_mean_free_paths": {"1e-10_m3_C": 0.023, "percent_of_the_largest_component": 0.1}, "equal_relaxation_times": {"1e-10_m3_C": 0.042, "percent_of_the_largest_component": 0.3}}}, "copper_calculated_likewise": {"Hall_coefficient_at_295_K_1e-10_m3_C": {"with_the_phonons'_scattering": {"r²SCAN": -0.399, "PBEsol": -0.389, "RPBE": -0.477}, "equal_mean_free_paths": {"r²SCAN": -0.357, "PBEsol": -0.358, "LAK": -0.35, "HSE06": -0.375}, "equal_relaxation_times": {"r²SCAN": -0.452, "PBEsol": -0.453, "LAK": -0.444, "HSE06": -0.472}}, "transverse_magnetoresistance_at_100_T_nm_percent": {"r²SCAN": 0.027, "PBEsol": 0.027, "LAK": 0.027, "HSE06": 0.028}}, "structure_in_r²SCAN": {"conventional_cell": {"lengths_A": [6.9714, 11.5125, 6.6727], "angles_deg": [90.0, 90.0, 90.0]}, "primitive_vectors_A": [[-3.4857, 5.7563, 3.3363], [3.4857, -5.7563, 3.3363], [3.4857, 5.7563, -3.3363]], "fractional_sites": [["Ta", 0.0032, 0.25, 0.2532], ["Ta", 0.9969, 0.75, 0.7468], ["Ta", 0.5924, 0.6284, 0.464], ["Ta", 0.1644, 0.1284, 0.536], ["Ta", 0.5792, 0.1335, 0.9456], ["Ta", 0.1879, 0.6335, 0.0544], ["Re", 0.3375, 0.3375, 0.0], ["Re", 0.3375, 0.8375, 0.5], ["Re", 0.842, 0.2485, 0.6603], ["Re", 0.5882, 0.1817, 0.3397], ["Re", 0.5882, 0.7485, 0.9065], ["Re", 0.842, 0.6817, 0.0935], ["Si", 0.6268, 0.851, 0.2758], ["Si", 0.5753, 0.351, 0.7242], ["Si", 0.254, 0.5906, 0.672], ["Si", 0.9187, 0.582, 0.328], ["Si", 0.9187, 0.0906, 0.8366], ["Si", 0.254, 0.082, 0.1634]]}, "notes_on_the_results": {"doubts": ["In HSE06 the program warned of a possible lower state, with a gap or unpaired spins, though true metals can get that warning too. None was searched for.", "In r²SCAN its bands' parts of the mean Hall coefficient for equal paths nearly cancel, so unequal scattering could change even its sign."]}, "run_times": ["relaxation of the crystal in our DFT code, with no result as it ran out of memory: 194 s on 32 vCPUs (AMD EPYC).", "r²SCAN relaxation of the crystal, with a search for lower electronic states, in our DFT code (18 atoms): 239 s on one H100.", "r²SCAN Fermi sheets at 295 K, with their orbits in a magnetic field, in our DFT code (18 atoms): 635 s on 16 vCPUs (Intel Xeon).", "r²SCAN Fermi sheets at 0 K, with their orbits in a magnetic field, in our DFT code, 2 runs (18 atoms): 175 to 606 s each on 16 vCPUs (Intel Xeon).", "PBEsol Fermi sheets at 295 K, with their orbits in a magnetic field, in our DFT code (18 atoms): 791 s on 16 vCPUs (Intel Xeon).", "PBEsol Fermi sheets at 0 K, with their orbits in a magnetic field, in our DFT code (18 atoms): 242 s on 16 vCPUs (Intel Xeon).", "LAK Fermi sheets at 295 K, with their orbits in a magnetic field, in our DFT code (18 atoms): 432 s on 16 vCPUs (Intel Xeon).", "LAK Fermi sheets at 0 K, with their orbits in a magnetic field, in our DFT code (18 atoms): 175 s on 16 vCPUs (AMD EPYC).", "HSE06 Fermi sheets at 295 K, with their orbits in a magnetic field, in our DFT code (18 atoms): 1,509 s on 16 vCPUs (Intel Xeon).", "HSE06 Fermi sheets at 0 K, with their orbits in a magnetic field, in our DFT code (18 atoms): 1,135 s on 16 vCPUs (Intel Xeon).", "r²SCAN with spin–orbit coupling Fermi sheets at 295 K, with their orbits in a magnetic field, in our DFT code, in which at least one calculation stopped for want of memory, 2 runs: 365 to 480 s each on 16 vCPUs (AMD EPYC, Intel Xeon).", "r²SCAN with spin–orbit coupling Fermi sheets at 295 K, with their orbits in a magnetic field, in our DFT code (18 atoms): 333 s on 32 vCPUs (Intel Xeon).", "r²SCAN with spin–orbit coupling Fermi sheets at 0 K, with their orbits in a magnetic field, in our DFT code, in which at least one calculation stopped for want of memory: 372 s on 16 vCPUs (AMD EPYC).", "r²SCAN with spin–orbit coupling Fermi sheets at 0 K, with their orbits in a magnetic field, in our DFT code (18 atoms): 349 s on 32 vCPUs (AMD EPYC).", "r²SCAN with spin–orbit coupling Fermi sheets at 295 K, for the sum over their triangles, in our DFT code, in which at least one calculation stopped for want of memory: 1,124 s on 16 vCPUs (Intel Xeon).", "r²SCAN with spin–orbit coupling Fermi sheets at 295 K, for the sum over their triangles, in our DFT code, in which at least one calculation stopped for want of memory (18 atoms): 522 s on 32 vCPUs (AMD EPYC).", "r²SCAN with spin–orbit coupling Fermi sheets at 295 K, for the sum over their triangles, in our DFT code (18 atoms): 3,804 s on 32 vCPUs (Intel Xeon)."]}